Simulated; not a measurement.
{"formula": "SrPd4CuSb2", "space_group": "R-3m", "property": "Bader charges", "method": {"name": "r²SCAN, with Bader's analysis of the density", "program": "our DFT code", "known_error": "In our tests on over 100 crystals, our DFT code's and VASP's mean charges of an element differed by 0.01 e in the median, and by about 0.3 e at most, in perchlorates, where our DFT code's match a calculation with all the electrons."}, "notes": ["Sites are numbered by element in the order of the structure's list, and are given only where an element's atoms differ by 0.05 e or more.", "A Bader charge is not an oxidation state: in a salt it's usually smaller, and in an alloy it also counts how the atoms share the space.", "Our own script averages the atoms' charges, and gives any maximum of the density on a bond between two like atoms of a non-metal or metalloid to those atoms.", "Electrons between the atoms, as in an electride, count as an atom's unless the density has a maximum there.", "The values leave out spin–orbit coupling."], "structure": {"cell": {"a": 4.463, "c": 27.493}, "sites": [["Sr", "3a", 0, 0, 0], ["Pd", "6c", 0, 0, 0.1396], ["Pd", "6c", 0, 0, 0.4093], ["Cu", "3b", 0, 0, 0.5], ["Sb", "6c", 0, 0, 0.2401]], "relaxed_in": "r²SCAN", "starting_structure": "a calculated one from the Alexandria database"}, "values": {"mean_charges_e": {"Sr": 1.42, "Pd": -0.52, "Cu": 0.27, "Sb": 0.19}, "charges_of_unlike_sites_e": {"Pd1": -0.29, "Pd2": -0.75}, "mean_basin_volumes_Å3": {"Sr": 19.9, "Pd": 20.2, "Cu": 11.3, "Sb": 23.0}}, "ground_state": {"method": "r²SCAN", "program": "our DFT code", "energy_above_hull_meV_per_atom": 98, "magnetic_order": "none"}, "run_times": {"this_property": ["Our DFT code, r²SCAN single point with Bader charges (8 atoms, 722 k-points): 56 s on 4 vCPUs (Intel Xeon)."]}}